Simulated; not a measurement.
{"property": "capture of carriers at a defect's level", "host": "β-Ga₂O₃", "formula": "Ga2O3", "space_group": "C2/m", "defect": "In on a site of Ga next to N on a site of O", "symbol": "In_Ga–N_O", "level": "(+2/+1)", "lies_on": "site 2 of Ga's 2 kinds (6 O at a mean 2.00 Å in the crystal) and site 3 of O's 3 kinds (3 Ga at a mean 1.87 Å in the crystal)", "series": ["Capture at the levels of In_Ga–N_O in β-Ga₂O₃", "Capture at the (+2/+1) level of In_Ga in β-Ga₂O₃, alone and with a neighbouring defect", "Capture at the (+2/+1) level of N_O in β-Ga₂O₃, alone and with a neighbouring defect"], "method": "Every value is calculated by DFT, and not measured, in our plane-wave PAW DFT code. Each is under its method's name: the screened hybrid HSE06; DD-r²SCAN, which is r²SCAN with a share of 1/ε∞ = 0.265 of unscreened exact exchange; the middle-range hybrid HISS; or plain r²SCAN, whose gap is too narrow. The cell has 170 sites, on r²SCAN's lattice, with one mean-value k-point and smooth cutoffs centred on 510 eV (HSE06 and HISS) and 540 eV (DD-r²SCAN and r²SCAN). Each charge's start came from a search of many sites, shapes and spins in r²SCAN and HSE06, on an earlier build. HSE06 relaxed those starts. To find two states that a downhill path joins, one charge's structure is then given the other charge and relaxed. Each method relaxed both states at those spins, and followed each along the line through the minima, with closed shells kept unpolarised. Lower electronic states were searched for at both minima's structures, and not at the other points. The points take a looser SCF tolerance than the default, which moved a test's energy by under 0.2 meV. Where the carrier leaves its orbital on the defect, the difference of the two curves is extended as a straight line. Levels have Kumagai and Oba's correction (Phys. Rev. B 89, 195205), and count from that method's own band edges. The ions beyond the cell are added, as a second vibration that a point charge displaces, to the relaxation energies, Huang–Rhys factors, light, barriers and cross-sections. Cross-sections follow Alkauskas, Yan and Van de Walle (Phys. Rev. B 90, 075202), on each method's anharmonic curves. All take HSE06's electron–phonon coupling with the bands within 26 meV of the edge, uncorrected for the cell's charge, and a point charge's Sommerfeld factor at HSE06's harmonic mean mass. That analysis is by our own code. There is no spin–orbit coupling, dispersion term, vibrational entropy or narrowing of the gap by vibrations.", "lab_check": {"result": "This kind missed most of the marks that were set before it was compared with measurements. Only its levels passed. The figures are HSE06's, mostly for Si, Ge and GaN, and no gate oxide or silicon nitride was checked.", "levels": "Passed in HSE06 and DD-r²SCAN, and missed in the other two. 55 of 57 were found, and missed by 0.13 eV on average (10% of the gap), and by up to 0.67. DD-r²SCAN's missed by 0.13, HISS's by 0.18 and r²SCAN's by 0.28. Differences within a host missed by 0.14 eV, which is 90% of their mean size, though those over 0.2 eV had the right sign in 93% of pairs. The only three in oxides (Ga₂O₃ and ZnO) were all about 0.4 eV too shallow (34 to 71% of their depth). HSE06's gaps of GaN and AlN are 8% too narrow, and the other hybrids' 5 to 16% too wide. Oxides' gaps may be further off.", "relaxation_energies": "Missed. 20 were too large by 0.17 eV on average (53% of the measured mean), as an offset and not a factor, and the other hybrids' were larger still. In GaN about 0.07 eV of that comes from how the measured ones are defined. Changes within a host were good to 28%, and those over 0.1 eV had the right sign in 96% of pairs. Ten phonon energies were 37% too low, largely as they leave out the ions beyond the cell.", "light": "Missed. All 16 energies were too low, by 0.45 eV on average (17%; DD-r²SCAN's missed by 12% and HISS's by 11%) and by up to 1.3 in ZnO, though changes over 0.2 eV within a host all had the right sign. Ten widths in GaN were within 11% on average, but their order was unreliable.", "cross_sections": "Missed badly. 30 of 44 got a value. The 16 that release under three times their relaxation energy were off by a median factor of 10, and by up to 10⁵. The other 14 were off by a median factor of about 6,000, and by up to 10¹⁰ or more, nearly all too low, as were all 7 at attractive centres.", "barriers": "Missed. The cross-sections' own had a value for only 11, which missed by 0.02 eV on average, or as much as their size. Of the 16 classical barriers on the curves, 8 were under 0.1 eV, and the rest were 0.12 to 2.3 eV. So a high barrier or a small cross-section here doesn't show that the real capture is slow."}, "known_error": "A random sample, of 69 levels of 25 defects, was repeated in HSE06 in a cell about twice as large, at one k-point. In gaps over 2 eV the levels moved by 0.3% of the gap on average, the relaxation energies by 1.5% of their mean and the barriers by 5% of theirs. In narrower gaps those were 1.3%, 7% and 27%, the last mostly in a few cases. Cross-sections typically moved under twofold, but at worst by over 10⁵ (in Ge). By the later, fuller set of those repeats, about one in nine distances between the minima, and one in seven Huang–Rhys factors, moved by 10% or more. Searching 26 crossings in all coordinates changed their barriers by about 20% of their mean, and lowered 5 by over 0.1 eV. In a small cell, VASP's HSE06 repeated 172 sums of the two relaxation energies to 0.3% of their mean in the wider gaps, and to 0.5% in the narrower. In one more it ended in another electronic state, and was 55% higher. A barrier that rests on an extended curve is rough. Searching 61 defects again, with three times the random moves, found a lower state at 7 of their 183 stable charges (4%).", "definitions": "Q is the mass-weighted distance along the straight line from the higher charge's minimum (x = 0) to the lower's (x = 1). A charge's relaxation energy is its energy at the other's structure above its own minimum. Its phonon energy is from the cell's curvature along Q about that minimum, and its Huang–Rhys factor counts the phonons in its relaxation. A barrier on the curves is the least classical energy at which the two states meet, with the carrier at its band's edge. Tunnelling or a crossing off the line can make a real activation energy far lower, and a repulsive centre's field adds to it. Marcus's is (released − λ)²/4λ, for the mean relaxation energy λ, where the two are within twofold. A capture is inverted if it releases more than the final charge's relaxation energy. Light's energies are vertical ones, between the level and that band's edge. They're given where they lie in the gap and both charges keep the carrier on the defect, and don't show that it glows. A width is at half height, for a Gaussian. It takes one vibration along the line for all those in the cell, and so is narrower than they would give wherever soft and stiff ones both take part. A cross-section is for direct capture by many phonons alone, into one final structure, and is the coefficient over √(3kT/m), with the density-of-states mass. It leaves out capture through excited or hydrogen-like states, other vibrations, Auger capture and light, so a real one can be far larger. The carrier is taken to be in its band, though many oxides trap holes by themselves. A host's atom between the sites, with an empty site beside it, has sometimes just swung aside by about 1 Å, with its bonds whole. A small v is a vacancy.", "notes_with_values_in_HSE06_unless_they_name_another_method": ["In this host HSE06 traps a hole with no defect, about 0.24 eV from its band's edge. So a defect binds one only by as much as its level is deeper than that.", "Some of these results are doubtful; see the notes after them."], "band_gap_eV": {"HSE06": 4.21, "DD-r²SCAN": 5.54, "HISS": 5.39, "r²SCAN": 3.02}, "level_above_valence_band_eV": {"HSE06": 0.36, "DD-r²SCAN": 1.07, "HISS": 0.95, "r²SCAN": -0.41}, "distance_between_the_minima_u½Å": {"HSE06": 2.65, "DD-r²SCAN": 2.71, "HISS": 2.78, "r²SCAN": 2.19}, "longest_move_of_an_atom_Å": {"HSE06": 0.15, "DD-r²SCAN": 0.17, "HISS": 0.16, "r²SCAN": 0.14}, "part_of_each_relaxation_energy_from_ions_beyond_the_cell_eV": 0.3, "states": [{"charge": 2, "net_spin_μB": 1, "structure_in_HSE06": "One In lies on a 6-fold site of Ga, with 5 O at 2.04 to 2.20 Å and 1 N at 2.40 Å. One N lies 0.76 Å from a 3-fold site of O, with 1 O at 1.36 Å, 2 Ga at 2.03 to 2.04 Å and 1 In at 2.40 Å. Those two atoms are 2.40 Å apart.", "relaxation_is_a_rough_one_from_an_extended_curve_in": "HSE06 and r²SCAN", "relaxation_energy_eV": {"HSE06": 1.1, "DD-r²SCAN": 1.25, "HISS": 1.34, "r²SCAN": 0.96}, "phonon_energy_meV": {"HSE06": 33, "DD-r²SCAN": 35, "HISS": 35, "r²SCAN": 30}, "Huang_Rhys_factor": {"HSE06": 28.0, "DD-r²SCAN": 31.0, "HISS": 34.0, "r²SCAN": 26.0}}, {"charge": 1, "net_spin_μB": 0, "structure_in_HSE06": "One In lies on a 6-fold site of Ga, with 5 O at 2.07 to 2.23 Å and 1 N at 2.17 Å. One N lies 0.62 Å from a 3-fold site of O, with 1 O at 1.51 Å, 2 Ga at 1.95 Å and 1 In at 2.17 Å. Those two atoms are 2.17 Å apart.", "relaxation_energy_eV": {"HSE06": 1.46, "DD-r²SCAN": 1.59, "HISS": 1.64, "r²SCAN": 1.15}, "phonon_energy_meV": {"HSE06": 38, "DD-r²SCAN": 39, "HISS": 39, "r²SCAN": 39}, "Huang_Rhys_factor": {"HSE06": 34.0, "DD-r²SCAN": 36.0, "HISS": 38.0, "r²SCAN": 26.0}}], "electron_capture": {"reaction": "In_Ga–N_O(+2) + e⁻ → In_Ga–N_O(+1)", "centre": "attractive", "energy_released_eV": {"HSE06": 3.85, "DD-r²SCAN": 4.47, "HISS": 4.44, "r²SCAN": 3.43}, "Marcus's_barrier_eV": {"HSE06": 1.28, "DD-r²SCAN": 1.63, "HISS": 1.45, "r²SCAN": 1.34}, "emitted_light_eV": {"HSE06": 2.38, "DD-r²SCAN": 2.88, "HISS": 2.79, "r²SCAN": 2.28}, "its_width_at_0_K_eV": {"HSE06": 0.63, "DD-r²SCAN": 0.65, "HISS": 0.65, "r²SCAN": 0.61}, "doubts_on_the_cross_section": "An attractive centre often captures much faster through its hydrogen-like states.", "direct_multiphonon_cross_section_at_300_K_cm²": {"HSE06": "under 1e-24", "DD-r²SCAN": "under 1e-24", "HISS": "under 1e-24", "r²SCAN": 2.9e-24}, "in_HSE06": {"coupling_eV_per_u½Å": 0.0057, "coupling_taken_at": "In_Ga–N_O(+2)", "Sommerfeld_factor_at_300_K": 15.0}}, "hole_capture": {"reaction": "In_Ga–N_O(+1) + h⁺ → In_Ga–N_O(+2)", "centre": "repulsive", "energy_released_eV": {"HSE06": 0.36, "DD-r²SCAN": 1.07, "HISS": 0.95, "r²SCAN": -0.41}, "barrier_rests_on_an_extended_curve_in": "r²SCAN", "barrier_on_the_curves_eV": {"DD-r²SCAN": 0.01, "HISS": 0.04}, "Marcus's_barrier_eV": {"HSE06": 0.17, "DD-r²SCAN": 0.02, "HISS": 0.05, "r²SCAN": 0.51}, "absorbed_light_that_frees_the_carrier_eV": {"HSE06": 1.83, "DD-r²SCAN": 2.66, "HISS": 2.6, "r²SCAN": 0.74}, "doubts_on_the_cross_section": "A point charge overstates the repulsion of so heavy or weakly screened a carrier.", "direct_multiphonon_cross_section_at_300_K_cm²": {"HSE06": 8e-23, "DD-r²SCAN": 1.9e-20, "HISS": 6.8e-21, "r²SCAN": "under 1e-24"}, "its_range_among_the_hybrids_in_decades": 2.4, "in_HSE06": {"coupling_eV_per_u½Å": 0.0074, "coupling_taken_at": "In_Ga–N_O(+2)", "Sommerfeld_factor_at_300_K": 1.4e-05, "coefficient_at_300_K_cm³_per_s": 4.8e-16, "cross_section_cm²": {"150 K": "under 1e-24", "450 K": 1.4e-21}, "its_activation_energy_near_300_K_eV": 0.2}}, "agreement_between_methods": {"the_level_lies": {"in the gap's lower half": "HSE06, DD-r²SCAN and HISS", "outside the gap": "r²SCAN"}, "the_lower_barrier_on_the_curves_is": {"the hole's": "HSE06, DD-r²SCAN, HISS and r²SCAN"}, "the_electron's_capture_is": {"inverted": "HSE06, DD-r²SCAN, HISS and r²SCAN"}, "the_hole's_capture_is": {"not inverted": "HSE06, DD-r²SCAN, HISS and r²SCAN"}, "range_of_λ_among_the_hybrids_as_percent_of_its_mean": 15}, "atoms_in_HSE06": {"orbital_that_takes_the_carrier": "By Löwdin's projections at x = 0.5 and one k-point, which can make like atoms differ, it has 51% on N1 (mostly p) and 12% on O1 (mostly p), and 1% on the half of the atoms that is furthest from the defect.", "bonds_and_near_distances_that_change_most_Å_from_+2_to_+1": ["In1–N1 2.404 → 2.168", "Ga4–O1 2.425 → 2.248", "O1–N1 1.363 → 1.508", "Ga2–N1 2.037 → 1.952", "Ga1–N1 2.028 → 1.949", "Ga3–O1 2.109 → 2.045"], "columns": "atom | place at x = 0, in Å from the defect's middle | move to x = 1, in Å | moments at x = 0 and 1, in μB | Bader charges likewise", "nearest_atoms": ["In1 | 1.18 0.00 -0.23 | -0.11 0.00 0.03 | 0.04 0.00 | 1.97 1.96", "N1 | -1.18 0.00 0.23 | 0.10 0.00 -0.11 | 0.55 0.00 | -0.54 -0.92", "O1 | -1.25 0.00 1.59 | -0.07 0.00 0.02 | 0.18 0.00 | -0.83 -0.94", "Ga1 | -1.98 1.63 -0.69 | 0.04 -0.07 0.01 | 0.02 0.00 | 1.93 1.92", "Ga2 | -1.97 -1.63 -0.70 | 0.03 0.08 0.01 | 0.02 0.00 | 1.93 1.92", "O2 | 1.32 1.67 -1.39 | 0.07 0.01 0.01 | 0.02 0.00 | -1.31 -1.33", "O3 | 1.33 -1.67 -1.39 | 0.06 0.00 0.01 | 0.02 0.00 | -1.31 -1.33", "O4 | 3.10 0.00 0.58 | -0.06 0.00 0.01 | 0.00 0.00 | -1.34 -1.34", "O5 | 0.93 -1.60 1.25 | 0.01 -0.05 0.04 | 0.02 0.00 | -1.32 -1.34", "O6 | 0.92 1.59 1.26 | 0.01 0.05 0.04 | 0.02 0.00 | -1.32 -1.34", "Ga3 | -0.37 1.67 2.54 | -0.06 -0.06 -0.03 | 0.01 0.00 | 1.96 1.96", "Ga4 | -3.65 0.01 1.94 | 0.10 -0.01 -0.04 | 0.01 0.00 | 2.02 2.03"]}, "curves_in_HSE06": {"columns": "x | Q in u½Å | the cell's energy in eV above its own minimum, of In_Ga–N_O(+2) | of In_Ga–N_O(+1). Brackets mark a point that the curve leaves out, as one charge's electrons are changing their state there or before it, and a dash one that wasn't obtained.", "points": ["-1.61 | -4.26 | 2.591 | (7.083)", "-1.19 | -3.14 | 1.400 | 5.295", "-0.79 | -2.08 | 0.607 | 3.611", "-0.40 | -1.05 | 0.152 | 2.246", "0.00 | 0.00 | 0.000 | 1.168", "0.25 | 0.66 | 0.056 | 0.664", "0.50 | 1.32 | 0.216 | 0.298", "0.75 | 1.99 | 0.458 | 0.076", "1.00 | 2.65 | (0.729) | 0.000", "1.34 | 3.55 | (0.877) | 0.146", "1.69 | 4.48 | – | 0.609", "2.04 | 5.40 | – | 1.412", "2.40 | 6.34 | – | 2.614"]}, "host_crystal": {"primitive_cell_Å": ["0.0000 3.0398 0.0000", "-1.3888 0.0000 5.6410", "6.1283 -1.5199 0.0022"], "supercell_matrix": [[-2, -2, -1], [-4, 1, 0], [1, -1, -2]], "nearest_image_Å": 12.6, "means_over_directions_in_r²SCAN": {"optical_permittivity": 3.78, "static_permittivity": 11.0, "mean_longitudinal_optical_phonon_meV": 80}, "masses_of_one_band_and_valley_in_HSE06": {"electron": {"density_of_states": 0.27, "harmonic_mean": 0.27}, "hole": {"density_of_states": 3.7, "harmonic_mean": 3.6}}}, "notes_on_the_results": {"notes_with_values_in_HSE06_unless_they_name_another_method": ["In_Ga–N_O(+2) is never the lowest charge (a negative U), by at least 0.19 eV: +4 and +1 are equal at 0.55 eV from the valence band's edge, though their lowest states and its own aren't all on one kind of site.", "In the search for starts this pair at +2 and +1 lay above its separated parts at every Fermi level, so there it isn't bound, and would last only while they can't move.", "In r²SCAN the level lies outside the gap, so one of the two charges would give up its carrier to a band."]}, "run_times": ["HSE06 relaxation and search for lower electronic states in our DFT code, 3 runs (170 atoms): 22 to 34 s each on one H100.", "HSE06 in our DFT code: both charges' relaxations, the points of both curves, and the searches for lower electronic states (170 atoms): 194 s on one H100.", "HSE06 relaxation of the perfect supercell, and band edges in the primitive cell, in our DFT code (170 atoms): 19 s on one H200.", "HSE06 electron–phonon couplings with the band edges in our DFT code (170 atoms): 126 s on one H100.", "DD-r²SCAN in our DFT code: both charges' relaxations, the points of both curves, and the searches for lower electronic states (170 atoms): 283 s on one H100.", "DD-r²SCAN relaxation of the perfect supercell, and band edges in the primitive cell, in our DFT code (170 atoms): 17 s on one H200.", "HISS in our DFT code: both charges' relaxations, the points of both curves, and the searches for lower electronic states (170 atoms): 259 s on one H100.", "HISS relaxation of the perfect supercell, and band edges in the primitive cell, in our DFT code (170 atoms): 51 s on one H200.", "r²SCAN in our DFT code: both charges' relaxations, the points of both curves, and the searches for lower electronic states (170 atoms): 1,388 s on 32 vCPUs (AMD EPYC 9755).", "r²SCAN relaxation of the perfect supercell, and band edges in the primitive cell, in our DFT code (170 atoms): 20 s on 32 vCPUs (AMD EPYC)."]}